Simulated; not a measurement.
{"material": "Mo(110) on Sn-ended Zr₂SnC(0001) (211 MAX structure)", "family": "metal films on conducting carbides and nitrides", "design": {"metal": "Mo(110)", "substrate": "Zr2SnC(0001):Sn"}, "interface": "Mo(110) on Sn-ended Zr₂SnC(0001) (211 MAX structure)", "metal_structure": "bcc", "model": "A clean film on a clean face, at 0 K. It is strained to a common cell with at least six of its atoms to a layer, and never to a smaller one or a multiple of that, even where the two lattices match, so it usually meets the face at many different sites. The work of adhesion is the work to part them, or twice the metal's surface energy if that is less. The contact angle follows from it by the Young–Dupré equation.", "method": "r²SCAN+rVV10 with PAW at 450 eV, in the DFT code. The learned potential PET-MAD searched for the face's reconstruction and the film's placing, and DFT relaxed the lowest that it found, with the ceramic's lower half held and the film's outer layers rigid. There is no dipole correction. Each material's crystal and surface energy, and an insulator's band edges, were calculated once beforehand, and aren't among this design's timed runs.", "check_against_measurements": {"summary": "The work of adhesion was compared with published wetting, mostly read at second hand (Samsonov 1980, Xiao 1996, Nicholas 1998, Frage 2002, and others). Nearly all is of liquid drops, whose works were divided by 0.78, the median ratio of the liquids' measured tensions to the calculated surface energies. Only six pairs on these crystals were scored, too few for a verdict. Changes between Ag, Cu, Co and Ni on TiN were 0.89 J/m² off, against 1.68 for predicting none. The one change of substrate was 2.7 J/m² off, against a single doubtful angle for Co on ZrN, so the least change is supported only for a change of metal. On TiN and TiC, Ag, Cu, Co and Sn came out 0.5 to 1.2 J/m² too high. Pairs that reacted in the laboratory or were disputed were left out, though some are allowed here, such as Co on TiC. The angle was not scored, and the height is unchecked. Those six are all on the rock salt structure. Two that were found later, Cu on Mo₂C and Ag on Ti₂SnC, were missed by 0.1 and 0.2 J/m². The second was calculated to wet fully, so its value is just twice silver's surface energy. The other structures are unchecked, as are films of Sb, Bi and compounds.", "properties": {"work of adhesion": {"bar": "missed, with an error in a change of 1.30 J/m² where at most 0.45 was allowed, on 4 independent changes where 8 were needed", "least_change_taken_as_resolved": "1.5 J/m²"}}}, "warnings": ["This face's ending names its highest atoms, or an ionic crystal's highest cation, which needn't make up its whole outer plane."], "work_of_adhesion_J_per_m2": 3.58, "work_to_part_J_per_m2": 3.58, "work_to_part_before_sides_relax_J_per_m2": 3.75, "work_to_part_by_PET_MAD_J_per_m2": 3.11, "given_back_as_sides_relax_J_per_m2": {"film": 0.07, "ceramic": 0.1}, "contact_angle_degrees": 86, "metal_surface_energy_J_per_m2": 3.37, "ceramic_surface_energy_mean_of_both_faces_J_per_m2": 2.14, "first_layer_above_highest_ceramic_atom_angstrom": 2.34, "first_layer_to_nearest_ceramic_atom": {"Mo–Sn": {"least_angstrom": 2.68, "mean_angstrom": 2.81, "film_atoms": 11, "film_atoms_near_the_least": 11, "near_means_within_angstrom": 0.35}, "Mo–Zr": {"least_angstrom": 4.81, "mean_angstrom": 5.02, "film_atoms": 11, "film_atoms_near_the_least": 11, "near_means_within_angstrom": 0.35}, "Mo–C": {"least_angstrom": 6.06, "mean_angstrom": 6.23, "film_atoms": 11, "film_atoms_near_the_least": 11, "near_means_within_angstrom": 0.35}}, "in_the_top_angstrom_of_a_cell_of_the_bare_face": "1 Sn", "area_angstrom2": 78.5, "film_principal_strains": [0.0434, -0.0215], "angle_as_laid_between_film_shortest_in_plane_bond_and_face_shortest_repeat_degrees": 10.9, "k_mesh": [4, 2, 1], "crystals": ["Zr₂SnC is indexed in P63/mmc, with a = 3.366 Å, c = 14.620 Å, as DFT relaxed it. It started from the Materials Project's entry mp-4613, which PET-MAD relaxed first."], "structure_relaxed_by_PET_MAD": {"cell_angstrom": [[-3.366, -5.829, 0.0], [10.097, -5.829, 0.0], [0.0, 0.0, 32.349]], "elements": ["Sn", "Sn", "Sn", "Sn", "Sn", "Sn", "Sn", "Sn", "Zr", "Zr", "Zr", "Zr", "Zr", "Zr", "Zr", "Zr", "C", "C", "C", "C", "C", "C", "C", "C", "Zr", "Zr", "Zr", "Zr", "Zr", "Zr", "Zr", "Zr", "Sn", "Sn", "Sn", "Sn", "Sn", "Sn", "Sn", "Sn", "Zr", "Zr", "Zr", "Zr", "Zr", "Zr", "Zr", "Zr", "C", "C", "C", "C", "C", "C", "C", "C", "Zr", "Zr", "Zr", "Zr", "Zr", "Zr", "Zr", "Zr", "Mo", "Mo", "Mo", "Mo", "Mo", "Mo", "Mo", "Mo", "Mo", "Mo", "Mo", "Mo", "Mo", "Mo", "Mo", "Mo", "Mo", "Mo", "Mo", "Mo", "Mo", "Mo", "Mo", "Mo", "Mo", "Mo", "Mo", "Mo", "Mo", "Mo", "Mo", "Mo", "Mo", "Mo", "Mo", "Mo", "Mo", "Mo", "Mo", "Mo", "Mo", "Mo", "Mo", "Mo"], "positions_angstrom": [[6.713, -8.011, 17.833], [8.027, -5.071, 17.708], [-1.652, -4.917, 17.825], [1.609, -4.358, 17.879], [-0.114, -1.692, 17.78], [3.79, -1.717, 17.805], [3.537, -7.984, 17.792], [4.674, -5.071, 17.767], [8.387, -6.8, 15.285], [6.728, -9.722, 15.308], [-0.003, -3.846, 15.332], [3.35, -3.86, 15.317], [-1.676, -6.77, 15.313], [1.716, -6.781, 15.292], [5.05, -6.819, 15.302], [3.337, -9.727, 15.286], [-0.003, 0.002, 14.078], [-1.693, -2.918, 14.074], [1.676, -2.887, 14.086], [5.036, -2.894, 14.073], [0.007, -5.807, 14.098], [3.375, -5.811, 14.07], [6.711, -5.833, 14.045], [5.038, -8.757, 14.076], [6.72, -7.778, 12.812], [8.407, -4.857, 12.815], [-1.681, -4.851, 12.827], [1.679, -4.834, 12.833], [-0.005, -1.935, 12.824], [3.36, -1.92, 12.827], [3.363, -7.762, 12.817], [5.037, -4.843, 12.815], [8.414, -6.801, 10.399], [6.731, -9.716, 10.399], [0.0, -3.886, 10.399], [3.366, -3.886, 10.399], [1.683, -0.972, 10.399], [1.683, -6.801, 10.399], [5.048, -6.801, 10.399], [6.731, -3.886, 10.399], [6.73, -7.768, 7.977], [5.047, -10.683, 7.977], [-1.684, -4.854, 7.977], [1.681, -4.854, 7.977], [-0.002, -1.939, 7.977], [-0.002, -7.768, 7.977], [3.364, -7.768, 7.977], [5.047, -4.854, 7.977], [6.73, -11.654, 6.723], [8.412, -8.74, 6.723], [1.681, -2.91, 6.723], [1.681, -8.74, 6.723], [-0.002, -5.825, 6.723], [3.364, -5.825, 6.723], [6.73, -5.825, 6.723], [5.047, -8.74, 6.723], [8.412, -6.796, 5.5], [6.729, -9.711, 5.5], [-0.002, -3.882, 5.5], [3.364, -3.882, 5.5], [-1.684, -6.796, 5.5], [1.681, -6.796, 5.5], [5.047, -6.796, 5.5], [3.364, -9.711, 5.5], [2.417, -7.703, 20.271], [2.207, -10.342, 20.27], [4.938, -9.784, 20.204], [1.833, -12.968, 20.118], [4.659, -12.489, 20.107], [7.381, -11.982, 20.208], [4.319, -15.152, 20.19], [7.062, -14.662, 20.198], [9.786, -14.13, 20.289], [6.762, -17.303, 20.142], [-0.557, -10.932, 20.271], [1.229, -6.661, 22.428], [0.945, -9.321, 22.43], [3.72, -8.746, 22.396], [0.65, -11.963, 22.423], [3.405, -11.436, 22.374], [6.139, -10.896, 22.372], [3.102, -14.053, 22.373], [5.831, -13.556, 22.388], [8.576, -13.023, 22.387], [5.531, -16.206, 22.389], [8.264, -15.71, 22.41], [2.472, -7.724, 24.626], [2.166, -10.373, 24.626], [4.92, -9.843, 24.626], [1.86, -13.023, 24.626], [4.614, -12.493, 24.626], [7.368, -11.963, 24.626], [4.308, -15.143, 24.626], [7.062, -14.613, 24.626], [9.815, -14.083, 24.626], [6.756, -17.262, 24.626], [-0.587, -10.903, 24.626], [1.248, -6.664, 26.849], [0.942, -9.313, 26.849], [3.696, -8.783, 26.849], [0.637, -11.963, 26.849], [3.39, -11.433, 26.849], [6.144, -10.903, 26.849], [3.084, -14.083, 26.849], [5.838, -13.553, 26.849], [8.591, -13.023, 26.849], [5.532, -16.202, 26.849], [8.286, -15.672, 26.849]]}, "structure_relaxed_by_DFT": {"cell_angstrom": [[-3.366, -5.829, 0.0], [10.097, -5.829, 0.0], [0.0, 0.0, 32.349]], "elements": ["Sn", "Sn", "Sn", "Sn", "Sn", "Sn", "Sn", "Sn", "Zr", "Zr", "Zr", "Zr", "Zr", "Zr", "Zr", "Zr", "C", "C", "C", "C", "C", "C", "C", "C", "Zr", "Zr", "Zr", "Zr", "Zr", "Zr", "Zr", "Zr", "Sn", "Sn", "Sn", "Sn", "Sn", "Sn", "Sn", "Sn", "Zr", "Zr", "Zr", "Zr", "Zr", "Zr", "Zr", "Zr", "C", "C", "C", "C", "C", "C", "C", "C", "Zr", "Zr", "Zr", "Zr", "Zr", "Zr", "Zr", "Zr", "Mo", "Mo", "Mo", "Mo", "Mo", "Mo", "Mo", "Mo", "Mo", "Mo", "Mo", "Mo", "Mo", "Mo", "Mo", "Mo", "Mo", "Mo", "Mo", "Mo", "Mo", "Mo", "Mo", "Mo", "Mo", "Mo", "Mo", "Mo", "Mo", "Mo", "Mo", "Mo", "Mo", "Mo", "Mo", "Mo", "Mo", "Mo", "Mo", "Mo", "Mo", "Mo", "Mo", "Mo"], "positions_angstrom": [[6.731, -7.982, 17.795], [8.169, -5.041, 17.658], [-1.667, -4.888, 17.794], [1.589, -4.468, 17.832], [-0.05, -1.729, 17.731], [3.758, -1.708, 17.777], [3.527, -8.02, 17.763], [4.706, -5.087, 17.736], [8.396, -6.806, 15.276], [6.734, -9.73, 15.292], [0.003, -3.842, 15.318], [3.35, -3.864, 15.31], [-1.662, -6.77, 15.295], [1.733, -6.781, 15.291], [5.065, -6.83, 15.293], [3.337, -9.743, 15.275], [0.009, -0.008, 14.057], [-1.689, -2.921, 14.056], [1.686, -2.889, 14.069], [5.042, -2.896, 14.068], [0.022, -5.811, 14.083], [3.387, -5.814, 14.062], [6.72, -5.843, 14.032], [5.041, -8.766, 14.06], [6.728, -7.784, 12.801], [8.414, -4.864, 12.805], [-1.671, -4.854, 12.812], [1.688, -4.838, 12.82], [0.004, -1.94, 12.812], [3.371, -1.926, 12.818], [3.368, -7.771, 12.809], [5.039, -4.853, 12.812], [8.414, -6.801, 10.399], [6.731, -9.716, 10.399], [0.0, -3.886, 10.399], [3.366, -3.886, 10.399], [1.683, -0.972, 10.399], [1.683, -6.801, 10.399], [5.048, -6.801, 10.399], [6.731, -3.886, 10.399], [6.73, -7.768, 7.977], [5.047, -10.683, 7.977], [-1.684, -4.854, 7.977], [1.681, -4.854, 7.977], [-0.002, -1.939, 7.977], [-0.002, -7.768, 7.977], [3.364, -7.768, 7.977], [5.047, -4.854, 7.977], [6.73, -11.654, 6.723], [8.412, -8.74, 6.723], [1.681, -2.91, 6.723], [1.681, -8.74, 6.723], [-0.002, -5.825, 6.723], [3.364, -5.825, 6.723], [6.73, -5.825, 6.723], [5.047, -8.74, 6.723], [8.412, -6.796, 5.5], [6.729, -9.711, 5.5], [-0.002, -3.882, 5.5], [3.364, -3.882, 5.5], [-1.684, -6.796, 5.5], [1.681, -6.796, 5.5], [5.047, -6.796, 5.5], [3.364, -9.711, 5.5], [2.39, -7.721, 20.218], [2.191, -10.343, 20.228], [4.904, -9.803, 20.166], [1.831, -12.977, 20.093], [4.645, -12.497, 20.087], [7.369, -11.991, 20.16], [4.289, -15.167, 20.164], [7.072, -14.673, 20.159], [9.771, -14.142, 20.24], [6.741, -17.305, 20.144], [-0.565, -10.916, 20.218], [1.22, -6.666, 22.375], [0.934, -9.326, 22.383], [3.7, -8.76, 22.363], [0.646, -11.976, 22.368], [3.404, -11.442, 22.336], [6.138, -10.907, 22.334], [3.08, -14.064, 22.336], [5.816, -13.566, 22.336], [8.561, -13.04, 22.353], [5.52, -16.22, 22.351], [8.262, -15.706, 22.373], [2.464, -7.73, 24.551], [2.158, -10.38, 24.551], [4.911, -9.85, 24.551], [1.852, -13.03, 24.551], [4.605, -12.5, 24.551], [7.359, -11.97, 24.551], [4.299, -15.15, 24.551], [7.053, -14.62, 24.551], [9.806, -14.09, 24.551], [6.747, -17.269, 24.551], [-0.596, -10.91, 24.551], [1.24, -6.671, 26.774], [0.934, -9.32, 26.774], [3.687, -8.79, 26.774], [0.628, -11.97, 26.774], [3.381, -11.44, 26.774], [6.135, -10.91, 26.774], [3.075, -14.09, 26.774], [5.829, -13.56, 26.774], [8.583, -13.03, 26.774], [5.523, -16.209, 26.774], [8.277, -15.68, 26.774]]}, "run_times": ["search of a film's placings with PET-MAD (108 atoms): 52 s on 16 vCPUs (AMD EPYC).", "r²SCAN+rVV10 relaxation of a slab, 5 runs (44 to 108 atoms): 37 to 433 s each on 16 vCPUs (AMD EPYC, Intel Xeon)."]}